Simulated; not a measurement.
{"formula": "Y3Pt2Zn", "space_group": "P4/mmm", "property": "orbital make-up of the electronic states", "method": {"name": "r²SCAN, with Löwdin's projections of the states", "program": "our DFT code", "known_error": "In our tests on 61 crystals, our DFT code and VASP agreed within 0.05 eV on a centre and 1 point on a share nine times in ten, but another choice of orbitals often changes a share by 10 to 60% of itself, and typically moves a centre by 0.1 eV, or by 0.3 for an early metal's d and 0.7 for a metal's p."}, "notes": ["Our DFT code projects the states on free atoms' orbitals, made orthogonal by Löwdin's method, and our own script averages over energy, so counts and shares are approximate.", "A shell's centre is the mean energy of the middle 80% of its filled states, over all its element's atoms, and its marks are the means around their 10% and 90% points. Its count includes its share of the bonds, so a formally empty shell has one too.", "In our tests against measurement (in arXiv:1505.05245 and arXiv:2007.11150), r²SCAN put the d states of Zn and Cd 1.6 to 3.2 eV too high.", "Energies are from the Fermi level, and states are counted down to −12 eV, or −17 for Y 4d and Zn 3d. A shell may have gaps between its marks, so its centre is a mean and needn't be a level. Weight in a distant band can pull a mark far out, and the centre too.", "Densities of states are of both spins, and are converged to about 5%, except beside narrow peaks and in dips. Those at the Fermi level are averaged over about 0.1 eV, so beside a steep edge they take in its tail.", "The rest of the states lies in shells that aren't named, such as most elements' outer s, or in no orbital, as between the atoms. Most metals' empty p shells aren't projected on, so their neighbours' counts and shares take in part of that weight.", "The d shell of Y is wide enough to take in part of the neighbours' states, so its weight in the filled states and at the Fermi level can be too high.", "These states are calculated without spin–orbit coupling, which would split Pt 5d."], "structure": {"cell": {"a": 3.537, "c": 10.32}, "sites": [["Y", "1a", 0, 0, 0], ["Y", "2g", 0, 0, 0.3266], ["Pt", "2h", 0.5, 0.5, 0.166], ["Zn", "1d", 0.5, 0.5, 0.5]], "relaxed_in": "r²SCAN", "starting_structure": "a calculated one from the Alexandria database"}, "values": {"filled_shells": {"Y 4d": {"electrons_per_atom": 2.2, "centre_eV": -2.6, "lower_mark_eV": -4.9, "upper_mark_eV": -0.4}, "Pt 5d": {"electrons_per_atom": 9.0, "centre_eV": -3.49, "lower_mark_eV": -4.4, "upper_mark_eV": -2.3}, "Zn 3d": {"electrons_per_atom": 9.9, "centre_eV": -7.37, "lower_mark_eV": -7.4, "upper_mark_eV": -7.3}}, "states_at_the_fermi_level_per_eV_per_atom": 0.54, "mean_states_per_eV_per_atom_in_ranges_from_the_fermi_level": {"−1.5 to 0 eV": 0.48, "−0.3 to 0 eV": 0.52, "0 to 0.3 eV": 0.5, "0 to 1.5 eV": 0.69}, "shares_at_the_fermi_level_percent": {"Y 4d": 53, "Pt 5d": 13, "the rest": 34}, "states_at_the_fermi_level_per_eV_per_atom_of_its_element": {"Y 4d": 0.57, "Pt 5d": 0.22, "Zn 3d": 0.011}}, "ground_state": {"method": "r²SCAN", "program": "our DFT code", "energy_above_hull_meV_per_atom": 47, "magnetic_order": "none"}, "notes_on_the_results": {"notes": ["Within 1.5 eV of the Fermi level the density of states, per eV and atom and averaged over about 0.1 eV, is highest (0.94) at +1.25 eV. Within 1.5 eV of the Fermi level it is lowest (0.38) at −1.40 eV."]}, "run_times": {"this_property": ["Our DFT code, r²SCAN single point with density of states (6 atoms, 400 k-points, 2,527-point k-mesh for the density of states): 29 s on 4 vCPUs (AMD EPYC)."]}}